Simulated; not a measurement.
{"formula": "GeNb2Te4", "space_group": "P2_1/c", "property": "point defect", "of": {"defect": "Sb on Te's site", "site": ["Te", "4e", 0.0564, 0.011, 0.3813]}, "method": {"name": "r²SCAN+rVV10 supercell at one k-point, searched from several starting structures in PBEsol, corrected for its size, and set against HSE06's band edges", "program": "VASP 6.6.1, with our DFT code for the band edges and the permittivity, and pydefect 0.10.1 for the correction", "known_error": "Twenty-four acceptors' levels were 0.26 eV from measured ones on average, and mostly too deep; formation energies were 0.5 eV off for Schottky and Frenkel pairs, nearly all in halides, and a like calculation of neutral oxygen vacancies was 0.8 eV off; those tests had no host whose gap r²SCAN closes."}, "notes": ["Only the nearest neighbours are listed, so longer bonds may be left out."], "caution": "Some of these results are doubtful; see the notes after them.", "values": {"host_band_gap_eV": 0.24, "stable_charges": [0, -1], "transition_levels": [{"charges": "0/-1", "above_valence_band_eV": 0.03, "below_conduction_band_eV": 0.21, "kind": "shallow acceptor"}], "formation_energy_with_fermi_level_at_valence_band_top_eV": {"0": 0.58, "-1": 0.61}, "formation_energy_with_fermi_level_in_mid_gap_eV": 0.49, "growth_for_these_energies": {"favours_the_defect": "most", "chemical_potentials_from_elements_at_0_K_eV": {"Sb": 0.0, "Te": -0.4}, "in_equilibrium_with": ["elemental Sb", "solid NbSb₂ from the Materials Project", "solid NbGeSb from the Materials Project"]}}, "structure": {"cell": {"a": 6.483, "b": 7.947, "c": 15.053, "beta": 107.4}, "sites": [["Ge", "4e", 0.25, 0.1253, 0.2495], ["Nb", "4e", 0.144, 0.715, 0.7499], ["Nb", "4e", 0.3558, 0.0344, 0.7503], ["Te", "4e", 0.0564, 0.011, 0.3813], ["Te", "4e", 0.1266, 0.5112, 0.3819], ["Te", "4e", 0.3733, 0.7387, 0.1185], ["Te", "4e", 0.4447, 0.241, 0.1182]], "relaxed_in": "r²SCAN+rVV10", "starting_structure": "a calculated one from the Materials Project"}, "ground_state": {"method": "r²SCAN+rVV10", "program": "our DFT code", "energy_above_hull_meV_per_atom": 0, "magnetic_order": "none"}, "notes_on_the_results": {"notes": ["Charges from +1 to −1 were calculated, in a supercell of 56 atoms whose images lie 10.3 Å apart. There, at one mean-value k-point, away from Γ, VASP relaxed ten defect structures with PBEsol, and then, with r²SCAN+rVV10, the best at each charge that the defect held. A relaxation stops, often at its first step in the second functional, once it is predicted to gain under 4 meV more in the first or 8 meV in the second, and that gain is counted. One that runs out of steps may have up to 50 meV left. The size correction (after Kumagai and Oba) uses a static permittivity of 10 to 24 by axis, from our DFT code's perturbation theory with r²SCAN. That functional gives this crystal a direct gap of only 0.33 eV, so the permittivity is a rough one, from a coarse k-mesh that avoids the points of high symmetry. Of three sites it is on the one that is lowest at a charge of −1, by 0.01 and 0.02 eV in PBEsol. Its other charges were started only there, and on another site its levels may differ. Of the four sites that Te has, only three were calculated.", "Aligned by the mean electrostatic potential, HSE06's valence-band top lies 0.07 eV below r²SCAN+rVV10's, and its conduction-band bottom 0.06 eV above r²SCAN+rVV10's, whose gap is 0.10 eV with the supercell's settings. Spin–orbit coupling is left out, and may narrow that gap by up to a few tenths of an eV. Unless it is said below, a deep level stays put while those edges move, so its depth changes by that edge's shift.", "The level (0/−1) is shallow: no deeper state of its hole was found by a search that began in PBEsol, and a hydrogen-like model with a calculated band mass of 0.56 free-electron masses binds it by roughly 0.026 eV.", "At a charge of −1, it has 1 Ge at 2.74 Å, 3 Nb at 2.87 to 3.03 Å and 1 Te at 3.26 Å, where Te had 1 Ge at 2.80 Å, 3 Nb at 2.83 to 2.97 Å and 1 Te at 3.32 Å.", "With the Fermi level at the valence-band top, the formation energy is 1.08 eV at a charge of +1. By these runs that charge is never stable, and in a larger cell the defect may not keep it.", "The remaining notes are on the crystal's structure and ground state.", "The ground state's band edges weren't searched for again with spin–orbit coupling, so its gap with that may be too wide.", "In r²SCAN+rVV10, a gap as narrow as this crystal's is often half the real one, or less."]}, "run_times": {"this_property": ["Our DFT code, r²SCAN single point, 2 runs (28 atoms): 11 s (18 k-points) and 24 s (60 k-points) on 16 vCPUs.", "Our DFT code, r²SCAN single point with band energies, 2 runs (28 atoms, 36 k-points): 84 s (bands at 14 k-points) and 2.0 min (bands at 92 k-points) on 4 vCPUs (Intel Xeon).", "Our DFT code, HSE06 single point with band energies, 2 runs (28 atoms, 16 k-points): 5.4 min (bands at 1 k-point) and 6.4 min (bands at 5 k-points) on 32 vCPUs (AMD EPYC).", "Our DFT code, HSE06 single point (28 atoms, 16 k-points): 6.3 min on 32 vCPUs (AMD EPYC).", "Our DFT code, r²SCAN single point with band energies (28 atoms, 30 k-points, bands at 4 k-points): 15 s on 16 vCPUs (AMD EPYC).", "Our DFT code, r²SCAN DFPT permittivity and Born charges with their ground state (28 atoms, 18 k-points): 22 min on 16 vCPUs (AMD EPYC).", "Our DFT code, r²SCAN DFPT Γ-point phonons with their ground state (28 atoms, 18 k-points): 3.6 h on 16 vCPUs (AMD EPYC).", "pydefect, finite-size charge corrections, 10 runs: 2 to 3 s each on 4 vCPUs (AMD EPYC), summing to 24 s.", "Its runs, timed or not, include those on the perfect crystal, and any on an element, but not those behind its hull of competing phases."]}}